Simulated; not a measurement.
{"formula": "Pt8InAl2", "space_group": "C2/m", "property": "Bader charges", "method": {"name": "r²SCAN, with Bader's analysis of the density", "program": "our DFT code", "known_error": "In our tests on over 100 crystals, our DFT code's and VASP's mean charges of an element differed by 0.01 e in the median, and by about 0.3 e at most, in perchlorates, where our DFT code's match a calculation with all the electrons."}, "notes": ["Sites are numbered by element in the order of the structure's list, and are given only where an element's atoms differ by 0.05 e or more.", "A Bader charge is not an oxidation state: in a salt it's usually smaller, and in an alloy it also counts how the atoms share the space.", "Our own script averages the atoms' charges, and gives any maximum of the density on a bond between two like atoms of a non-metal or metalloid to those atoms.", "Electrons between the atoms, as in an electride, count as an atom's unless the density has a maximum there.", "The values leave out spin–orbit coupling."], "values": {"mean_charges_e": {"Pt": -0.69, "In": 1.06, "Al": 2.24}, "charges_of_unlike_sites_e": {"Pt1": -0.67, "Pt2": -0.63, "Pt3": -0.98, "Pt4": -0.49}, "mean_basin_volumes_Å3": {"Pt": 18.3, "In": 13.5, "Al": 4.6}}, "structure": {"cell": {"a": 14.016, "b": 3.998, "c": 6.35, "beta": 107.71}, "sites": [["Pt", "4i", 0.101, 0, 0.4734], ["Pt", "4i", 0.1795, 0, 0.9335], ["Pt", "4i", 0.3435, 0, 0.7684], ["Pt", "4i", 0.4549, 0, 0.2766], ["In", "2a", 0, 0, 0], ["Al", "4i", 0.28, 0, 0.3434]], "relaxed_in": "r²SCAN", "starting_structure": "a calculated one from the Alexandria database"}, "ground_state": {"method": "r²SCAN", "program": "our DFT code", "energy_above_hull_meV_per_atom": 81, "magnetic_order": "none"}, "run_times": {"this_property": ["Our DFT code, r²SCAN single point with Bader charges (11 atoms, 560 k-points): 11 s on 16 vCPUs (AMD EPYC)."]}}